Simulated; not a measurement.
{"defect": "interstitial H", "place": "7.9 Å into the Si from interface 2, the lower (001) face of Si under Al₂O₃", "stack": "Al₂O₃ on Si(001)", "series": ["interstitial H in a stack of Al₂O₃ on Si(001), by its depth at interface 1, the upper (001) face of Si under Al₂O₃"], "model": "The clean cell has 255 atoms and is 10.9 × 10.9 Å in the plane. It repeats 17 Å of Si and 15 Å of amorphous Al₂O₃, with no vacuum. The cell is a periodic stack of 17 Å of Si(001), at its own r²SCAN lattice in the plane, and 15 Å of amorphous Al₂O₃, of about 3.2 g/cm³. The channel's two faces have 24 Si–O and 4 Si–H bonds, and 2 Si–Si between their own atoms. The film has just enough oxygen to close every shell. The learned potentials NEP89 and PET-MAD melted the film and cooled it over about 110 ps, with restraints that kept the faces' chosen bonds, the layers and a small dipole, and kept it from crystallising. It was chosen from several such quenches for a clean gap and a weak field in the channel, in r²SCAN. r²SCAN made and undid 12 defects in it, to let it settle, and relaxed its atoms and its period. A real interface has many local structures, and this is only one model. The disorder of so small a cell leaves a built-in field of about 0.7 V/nm in the film, in HSE06, which shifts its levels with depth.", "method": "Plane-wave PAW DFT in our DFT code, with waves that fade out about a cutoff of 510 eV and end at 561, the one k-point (¼, ¼, ¼) and 0.01 eV of Gaussian smearing. The meta-GGA r²SCAN and the screened hybrid HSE06 each relaxed all the atoms, at a fixed lattice. The learned potential PET-MAD, which knows no charge, relaxed 60 starts near this site and proposed 24 forms. Rough neutral single points, and then the relaxed states' orbitals, suggested which charges could be stable with the Fermi level between about -0.2 and 1.4 eV on HSE06's scale below. No charge past ±4 was tried, nor past ±2 in a cell that differs from the clean one only by an O atom or an added H. r²SCAN relaxed the likeliest forms, and some that were built by rule, with the charge +1, 0 or −1. In each charge that it held, it also relaxed any new form among the lowest two that another learned potential found from those forms and 32 or more distortions. That search had two rounds, whose starts and forms are counted together, repeats included. The second had more and other distortions, and handed up to twice as many forms to r²SCAN. HSE06 relaxed the lowest of them and further starts, with the charge +1, 0 or −1. Each charge's lowest state was then solved again, in every functional, with a free spin and a search for lower electronic states. A charge counts only if it stays at the defect. Its periodic images are removed by this study's own solution of Komsa and Pasquarello's model, with a Gaussian charge and a fitted dipole between layers of calculated permittivity, lined up at the far atoms. As a check, HSE06 relaxed each state again in a cell of twice the area, without that search. A layer's band edges are calculated apart, in the same functional on a k-mesh, and lined up by the potential at its inner atoms. They are the bulk material's, and lack a thin layer's confinement, though a monolayer's are those of the lone sheet. A crystal's have r²SCAN's shift from spin–orbit coupling, which nothing else has, and a glass's lie in the tails of its bands. No energy has vibrations or temperature.", "known_errors": "Against 10 measured levels of dangling bonds at Si and SiC under SiO₂, HSE06 was 0.58 eV off on average (28% of the gap). That failed our check, as it did no better between like cases than predicting no change. On Si its +1/0 levels were on average 0.31 eV too low (28%), and its 0/−1 levels 0.13 eV too high (12%). On SiC those of a C adatom over a second-layer C, which may not be the measured centre, were 2.01 eV too high (62%). Against 46 measured levels of main-group defects in bulk crystals, placed in the middle of such stacks' channels, HSE06 gave a value for 43, and was 0.13 eV off on average (7% of the gap). That missed our marks, but beat predicting no change between like cases. Against 24 measured levels of transition metals placed likewise, HSE06 was 0.18 eV off on average (13% of the gap). That passed our check. Against 9 measured levels in insulators, which are less surely assigned, HSE06 gave a value for 7, and was 0.54 eV off on average (8% of the insulator's calculated gap), mostly too low. That missed our marks, but beat predicting no change between like cases. Against 36 measured valence offsets at insulators, HSE06 was 0.73 eV off on average (36% of their size), mostly too low. That missed our marks, but beat predicting no change between like cases. HSE06's isotropic hyperfine couplings were a median of 22% from 9 measured ones. That missed our marks, but beat predicting no change between like cases. This stack's HSE06 barrier for holes from Si into amorphous Al₂O₃, as a mean over its interfaces, is 0.44 eV (14%) under the median of 4 laboratories' measurements, which span 0.8 eV. This stack's HSE06 barrier for electrons from the valence edge of Si into amorphous Al₂O₃, as a mean over its interfaces, is 0.74 eV (22%) under the median of 2 laboratories' measurements. A 4×4 k-mesh moved r²SCAN's formation energies of seven defects by up to 0.03 eV (about 1%) in a stack on Si that is 12 Å wide, and a Si vacancy's by 0.18 eV (about 5%) in one of 11 Å. The search for forms had one round unless the method says two, and it can miss a lower one, above all in a glass. After one round, a harder search put some charge over 0.1 eV lower in r²SCAN in 18 of 70 random defects, by 0.55 eV on average (19% of those formation energies) and up to 1.3. After two, a third round did so in 8 of 50 others, by 0.47 eV on average (23% of those formation energies) and up to 1.0. A state with fewer than two unpaired electrons had our DFT code's light search for lower electronic states, and its standard one lowered none of 180 such states. In 139 defects, VASP's r²SCAN levels on the same structures differed by 0.02 eV on average (0.8% of the first layer's HSE06 gap).", "notes": ["In charge +1 it lies 6.5 Å into the Si from interface 2, the lower (001) face of Si under Al₂O₃."], "conventions": "Edges, levels and orbitals count from each functional's own valence edge of Si, where that layer comes nearest to the defect. A formation energy has the Fermi level there, and exchanges atoms with H₂ molecules. Atoms keep their numbers in the clean stack. The near atoms' places count from the defect's centre, with z across the layers. Each is at its periodic image nearest that, so a bond may cross the cell's edge. An IAO charge is an atom's charge in our DFT code's intrinsic atomic orbitals. A distortion includes any shift of whole layers against each other, which so small a cell can exaggerate.", "band_edges_eV": {"HSE06": {"Si": {"valence": 0.0, "conduction": 1.13}, "amorphous Al₂O₃": {"valence": -3.4, "conduction": 2.04}}, "HISS": {"Si": {"valence": 0.0, "conduction": 1.41}, "amorphous Al₂O₃": {"valence": -3.85, "conduction": 2.65}}, "TASK": {"Si": {"valence": 0.0, "conduction": 1.0}, "amorphous Al₂O₃": {"valence": -3.08, "conduction": 3.04}}, "r²SCAN": {"Si": {"valence": 0.0, "conduction": 0.76}, "amorphous Al₂O₃": {"valence": -2.82, "conduction": 1.55}}, "G₀W₀ from HSE06, in the bulk crystal, on HSE06's scale, with no like correction to the defect's levels": {"known_error": "G₀W₀'s edges aren't shown to be better than the hybrids'. It has no vertex terms or vibrations, its gap of Si is 1.41 eV, or 26% over the 1.12 measured at room temperature, and a start from r²SCAN made seven crystals' gaps 6 to 15% narrower.", "Si": {"valence": -0.55, "conduction": 0.86}}}, "lowest held charges as the Fermi level rises through the gap of Si": {"HSE06": ["+1", "−1"], "HISS": ["+1", "−1"], "TASK": ["+1", "−1"], "r²SCAN": ["+1", "−1"]}, "charge_transition_levels": [{"charges": "+1/0", "against Si": {"in the gap": ["HSE06", "HISS", "TASK", "r²SCAN"]}, "in_HSE06": {"both_charges_can_be_the_lowest": false, "mass_weighted_distortion_angstrom_root_u": 5.2, "note": "The two charges differ in their bonds, so the distortion and any relaxation energy include that rebonding, which may have a barrier.", "from the edges of Si, eV": {"under_conduction": 0.26}, "from the edges of amorphous Al₂O₃, eV": {"over_valence": 4.27, "under_conduction": 1.17}, "at the fixed atoms of charge +1": {"vertical_level_eV": 1.09, "relaxation_energy_eV": 0.22}, "at the fixed atoms of charge 0": {"vertical_level_eV": 0.79, "relaxation_energy_eV": 0.08}, "eV in a cell of twice the area": 1.0}}, {"charges": "+1/−1", "eV": {"HSE06": 0.78, "HISS": 1.06, "TASK": 0.61, "r²SCAN": 0.55}, "against Si": {"in the gap": ["HSE06", "HISS", "TASK", "r²SCAN"]}, "in_HSE06": {"both_charges_can_be_the_lowest": true, "mass_weighted_distortion_angstrom_root_u": 5.0, "note": "The two charges differ in their bonds, so the distortion and any relaxation energy include that rebonding, which may have a barrier.", "from the edges of Si, eV": {"over_valence": 0.78, "under_conduction": 0.35}, "from the edges of amorphous Al₂O₃, eV": {"over_valence": 4.18, "under_conduction": 1.25}, "eV in a cell of twice the area": 0.8}}, {"charges": "0/−1", "eV": {"HSE06": 0.69, "HISS": 0.99, "TASK": 0.56, "r²SCAN": 0.54}, "against Si": {"in the gap": ["HSE06", "HISS", "TASK", "r²SCAN"]}, "in_HSE06": {"both_charges_can_be_the_lowest": false, "mass_weighted_distortion_angstrom_root_u": 5.1, "note": "The two charges differ in their bonds, so the distortion and any relaxation energy include that rebonding, which may have a barrier.", "from the edges of Si, eV": {"over_valence": 0.69, "under_conduction": 0.43}, "from the edges of amorphous Al₂O₃, eV": {"over_valence": 4.09, "under_conduction": 1.34}, "at the fixed atoms of charge −1": {"vertical_level_eV": 0.35, "relaxation_energy_eV": 0.35}, "eV in a cell of twice the area": 0.6}}], "U = E(q+1) + E(q−1) − 2E(q), in eV, by q": {"0": {"TASK": -0.1, "r²SCAN": -0.03}}, "charge_states": [{"charge": "+1", "formation_energy_eV": {"HSE06": 0.89, "HISS": 0.71, "r²SCAN": 1.09}, "in_HSE06": {"net_spin_moment_mu_B": 0, "atoms": [{"atom": "H256", "bonds_angstrom": {"Si41": 1.594, "Si34": 1.595}, "bond_angles_degrees": [168.3], "iao_charge": -0.13}, {"atom": "Si34", "bonds_angstrom": {"H256": 1.595, "Si42": 2.325, "Si25": 2.335, "Si26": 2.343}, "bond_angles_degrees": [96.4, 101.1, 104.9, 115.6, 116.7, 117.3], "iao_charge": 0.22, "iao_charge_in_the_clean_stack": 0.0}, {"atom": "Si41", "bonds_angstrom": {"H256": 1.594, "Si33": 2.331, "Si50": 2.335, "Si49": 2.341}, "bond_angles_degrees": [97.3, 100.3, 105.7, 116.0, 116.3, 116.8], "iao_charge": 0.22, "iao_charge_in_the_clean_stack": 0.0}], "new_bonds_angstrom": {"Si34–H256": 1.59, "Si41–H256": 1.59}, "broken_bonds_angstrom": {"Si34–Si41": 3.17}, "largest_move_of_a_host_atom_angstrom": {"within 5 Å": 0.41, "beyond": 0.07}, "included_correction_for_periodic_images_eV": 0.07, "near_atoms_angstrom": {"Si41": [-0.92, 0.42, -0.48], "Si50": [0.67, -0.77, 0.74], "H256": [0.1, 1.23, -1.4], "Si58": [2.02, 0.67, 2.01], "Si44": [2.01, -2.05, -0.7], "Si49": [-2.12, 2.05, 0.7], "Si59": [-0.72, -2.1, 2.1], "Si33": [-2.09, -0.77, -2.11], "Si34": [0.9, 2.28, -2.3], "Si66": [0.64, 2.0, 3.36], "Si57": [-0.68, 3.38, 2.0], "Si53": [3.38, 2.03, 0.67], "Si36": [0.65, -3.4, -2.06], "Si51": [-2.05, -3.42, 0.68], "Si48": [-3.41, -2.09, -0.68], "Si62": [-3.45, 0.65, 2.08], "Si42": [2.09, 3.45, -0.68], "Si26": [2.13, 0.69, -3.52], "Si25": [-0.74, 3.47, -3.45]}}, "change of HSE06's formation energy in a cell of twice the area, eV": -0.03, "higher_forms_without_the_electronic_search": {"r²SCAN": [{"eV_higher": 0.03, "net_spin_moment_mu_B": 0, "new_bonds_angstrom": {"Si42–H256": 1.58, "Si53–H256": 1.58}, "broken_bonds_angstrom": {"Si42–Si53": 3.14}}]}}, {"charge": "0", "formation_energy_eV": {"HSE06": 1.76, "HISS": 1.85, "r²SCAN": 1.66}, "in_HSE06": {"net_spin_moment_mu_B": 1, "atoms": [{"atom": "H256", "bonds_angstrom": {"Si41": 1.614, "Si50": 1.629}, "bond_angles_degrees": [177.8]}, {"atom": "Si41", "bonds_angstrom": {"H256": 1.614, "Si49": 2.315, "Si33": 2.325, "Si34": 2.331}, "bond_angles_degrees": [99.8, 101.1, 101.4, 116.5, 116.5, 116.7], "iao_charge": 0.07, "iao_charge_in_the_clean_stack": 0.0}, {"atom": "Si50", "bonds_angstrom": {"H256": 1.629, "Si44": 2.3, "Si58": 2.313, "Si59": 2.328}, "bond_angles_degrees": [98.6, 100.0, 100.8, 116.4, 117.2, 117.9], "iao_charge": 0.06, "iao_charge_in_the_clean_stack": 0.0}], "new_bonds_angstrom": {"Si41–H256": 1.61, "Si50–H256": 1.63}, "broken_bonds_angstrom": {"Si41–Si50": 3.24}, "largest_move_of_a_host_atom_angstrom": {"within 5 Å": 0.46, "beyond": 0.06}, "hirshfeld_spins": {"Si50": 0.19}, "hyperfine_couplings_MHz": [{"atom": "Si41", "isotope": "Si-29", "isotropic": -136.1, "principal_values": [-191.9, -108.3, -108.1]}, {"atom": "Si50", "isotope": "Si-29", "isotropic": -128.3, "principal_values": [-188.2, -98.5, -98.3]}, {"atom": "H256", "isotope": "H-1", "isotropic": -53.0, "principal_values": [-67.0, -66.9, -25.3]}, {"atom": "Si55", "isotope": "Si-29", "isotropic": -20.7, "principal_values": [-22.4, -20.7, -19.1]}], "localised_orbitals": [{"eV": 0.86, "spin": "up", "filling": 1.0, "largest_shares": {"Si41": 0.14, "H256": 0.08, "Si55": 0.03}}], "included_correction_for_periodic_images_eV": 0.0, "near_atoms_angstrom": {"H256": [0.0, 0.0, 0.0], "Si41": [-0.93, 0.91, -0.96], "Si50": [0.93, -0.97, 0.92], "Si58": [2.11, 0.67, 2.06], "Si49": [-2.12, 2.08, 0.64], "Si44": [2.08, -2.1, -0.71], "Si33": [-2.09, -0.72, -2.14], "Si59": [-0.7, -2.13, 2.12], "Si34": [0.68, 2.11, -2.14], "Si66": [2.0, 3.34], "Si57": [-0.67, 3.38, 1.98], "Si53": [3.39, 2.04, 0.65], "Si48": [-3.37, -2.06, -0.7], "Si36": [0.64, -3.38, -2.06], "Si62": [-3.4, 2.04], "Si42": [2.04, 3.39, -0.71], "Si51": [-2.03, -3.41]}}, "change of HSE06's formation energy in a cell of twice the area, eV": 0.1, "higher_forms_without_the_electronic_search": {"HSE06": [{"eV_higher": 0.13, "net_spin_moment_mu_B": 1, "new_bonds_angstrom": {"Si34–H256": 1.58, "Si41–H256": 1.72}, "broken_bonds_angstrom": {"Si34–Si41": 3.29}}, {"net_spin_moment_mu_B": 1, "new_bonds_angstrom": {"Si37–H256": 1.64}}], "r²SCAN": [{"eV_higher": 0.06, "net_spin_moment_mu_B": 1, "new_bonds_angstrom": {"Si42–H256": 1.61, "Si53–H256": 1.61}, "broken_bonds_angstrom": {"Si42–Si53": 3.22}}, {"eV_higher": 0.12, "net_spin_moment_mu_B": 1, "new_bonds_angstrom": {"Si34–H256": 1.63, "Si41–H256": 1.65}, "broken_bonds_angstrom": {"Si34–Si41": 3.27}}, {"eV_higher": 0.21, "net_spin_moment_mu_B": 1, "new_bonds_angstrom": {"Si37–H256": 1.62}}, {"eV_higher": 0.25, "net_spin_moment_mu_B": 1, "new_bonds_angstrom": {"Si44–H256": 1.68}}]}}, {"charge": "−1", "formation_energy_eV": {"HSE06": 2.45, "HISS": 2.84, "r²SCAN": 2.19}, "in_HSE06": {"net_spin_moment_mu_B": 0, "atoms": [{"atom": "H256", "bonds_angstrom": {"Si37": 1.72}, "iao_charge": -0.24}], "new_bonds_angstrom": {"Si37–H256": 1.72}, "largest_move_of_a_host_atom_angstrom": {"within 5 Å": 0.32, "beyond": 0.08}, "localised_orbitals": [{"eV": 0.39, "spin": "both", "filling": 1.0, "share_on_the_near_atoms": 0.64, "largest_shares": {"H256": 0.17, "Si31": 0.17, "Si37": 0.08, "Si26": 0.04}}], "included_correction_for_periodic_images_eV": 0.06, "near_atoms_angstrom": {"Si50": [0.68, -0.7, 0.65], "Si41": [0.65, -0.72], "H256": [2.16, 0.54, -0.97], "Si58": [2.04, 1.98], "Si49": [-2.05, 2.02, 0.62], "Si59": [-0.69, -2.04, 2.05], "Si34": [0.71, 2.01, -2.07], "Si44": [2.01, -2.1, -0.67], "Si33": [-2.02, -0.71, -2.08], "Si37": [3.21, -0.49, -1.88], "Si66": [0.67, 2.0, 3.33], "Si57": [-0.67, 3.38, 1.97], "Si62": [-3.39, 2.04], "Si51": [-2.02, -3.4], "Si48": [-3.36, -2.08, -0.72], "Si53": [3.4, 2.04, 0.64], "Si42": [2.05, 3.38, -0.73], "Si36": [-3.4, -2.07]}}, "change of HSE06's formation energy in a cell of twice the area, eV": 0.01, "higher_forms_without_the_electronic_search": {"r²SCAN": [{"eV_higher": 0.03, "net_spin_moment_mu_B": 0, "new_bonds_angstrom": {"Si45–H256": 1.72}}]}}], "agreement_of_the_functionals": {"formation_energies_of_one_sign": "3 of 3"}, "run_times": ["r²SCAN relaxation in our DFT code, 35 runs (255 to 256 atoms): 63 to 466 s each on 16 vCPUs (AMD EPYC, Intel Xeon).", "search of the defect's forms with the learned potential PET-MAD, 2 runs (256 atoms): 345 to 423 s each on 16 vCPUs (AMD EPYC).", "r²SCAN single point with a search for lower states in our DFT code, 4 runs (255 to 256 atoms): 123 to 231 s each on 16 vCPUs (AMD EPYC, Intel Xeon).", "r²SCAN rough single points on the proposed forms in our DFT code, 3 runs (256 atoms): 82 to 113 s each on 16 vCPUs (AMD EPYC).", "relaxations with a learned potential, and not DFT, 6 runs (256 atoms): 3 to 14 s each on one shared H100.", "HSE06 relaxation in our DFT code (255 atoms): 289 s on 16 vCPUs (AMD EPYC).", "HSE06 single point with a search for lower states in our DFT code, 4 runs (255 to 256 atoms): 433 to 894 s each on 32 vCPUs (AMD EPYC, Intel Xeon).", "HSE06 relaxation in our DFT code, 3 runs (256 atoms): 16 to 25 s each on one H100.", "HSE06 relaxation in our DFT code, 4 runs (256 to 510 atoms): 16 to 37 s each on one H200.", "HSE06 single point with a search for lower states in our DFT code, 2 runs (256 atoms): 34 to 35 s each on one H200.", "HSE06 single point with a search for lower states in our DFT code (256 atoms): 40 s on one H100.", "HISS single point with a search for lower states in our DFT code, 4 runs (255 to 256 atoms): 512 to 1,451 s each on 32 vCPUs (AMD EPYC, Intel Xeon).", "TASK single point with a search for lower states in our DFT code, 4 runs (255 to 256 atoms): 87 to 359 s each on 16 vCPUs (AMD EPYC, Intel Xeon).", "HSE06 relaxation in our DFT code, 3 runs (511 atoms): 592 to 1,131 s each on 60 vCPUs (AMD EPYC)."]}